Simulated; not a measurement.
{"formula": "Tl3AsSe3", "space_group": "R3m", "property": "an insulator's quasiparticle gap, as photoemission measures it", "method": {"name": "G₀W₀, starting from the crystal as relaxed in r²SCAN+rVV10", "program": "dft", "settings": {"start": "r²SCAN"}, "as_run": ["G₀W₀ from r²SCAN, by the DFT code, on the structure that r²SCAN+rVV10 relaxed in the DFT code, with the screening's full dependence on frequency and without spin–orbit coupling or phonons."], "by_quantity": ["band gap, least direct gap: G₀W₀ from r²SCAN"], "in_general": "One step of many-body perturbation theory corrects a starting functional's band edges for screened exchange and correlation. Excitons, phonons and spin–orbit coupling, which usually lower absorption edges, are left out. Started from r²SCAN it averaged 0.1 eV above 24 simple solids' measured gaps, and started from HSE06 0.3, scattering by 0.2. From r²SCAN, shallow filled d levels left gaps too narrow, by 1.4 eV in CuCl and 0.5 in ZnO, probably partly because our basis is incomplete. The DFT code calculates the quasiparticle levels. Our own scripts extrapolate them in plane waves and k-points, interpolate the corrections onto the crystal's denser bands, and for heavy atoms may estimate spin–orbit coupling from its effect in r²SCAN."}, "notes": ["G₀W₀ from r²SCAN, by the DFT code, on the structure that r²SCAN+rVV10 relaxed in the DFT code, with the screening's full dependence on frequency and without spin–orbit coupling or phonons."], "values": {"band_gap_by_G₀W₀_from_r²SCAN_in_eV": 1.34, "least_direct_gap_by_G₀W₀_from_r²SCAN_in_eV": 1.34, "excess_of_the_least_direct_gap_over_the_band_gap_by_G₀W₀_from_r²SCAN_in_eV": 0}, "structure": {"cell": {"a": 9.901, "c": 7.114}, "sites": [["Tl", "9b", 0.1288, 0.8712, 0], ["As", "3a", 0, 0, 0.5906], ["Se", "9b", 0.1257, 0.8743, 0.4428]], "relaxed_in": "r²SCAN+rVV10", "starting_structure": "a calculated one from the Materials Project"}, "notes_on_the_results": {"notes": ["Band gap by G₀W₀: 1.34 eV, direct, at the zone-boundary point k = (0, 1, 0.5). Here k is in the reciprocal axes of the conventional cell.", "In r²SCAN without rVV10, G₀W₀'s two edge states lie 0.79 eV apart. With bare exact exchange in place of r²SCAN's exchange and correlation they would lie 5.3 eV apart, so screening takes back 3.9 eV. The quasiparticles' weights Z are 0.76 at the top and 0.79 at the bottom.", "Convergence: 64 k-points, with the screening and the empty bands cut off at 100 eV, give an unconverged 1.09 eV. Extrapolating the mesh, from 32 and 64 points, changes that by +0.03 eV. Extrapolating the basis, by runs with harder PAW files and cutoffs of up to 260 eV on a coarser mesh, and by a remainder that is fitted to higher cutoffs in small cells, changes it by +0.22 eV. The numerical error is about ±0.07 eV, mostly from the basis.", "Spin–orbit coupling narrows r²SCAN's gap by 0.10 eV, and with its effect on each edge G₀W₀ would give about 1.25 eV."], "on_the_method": {"caveats": ["The numerical error is about ±0.07 eV, mostly from the basis."], "uncertainty_of_the_calculation": {"band gap": "0.07 eV"}}}, "run_times": {"this_calculation": ["G₀W₀@r²SCAN quasiparticle energies with their ground state, 4 runs (7 atoms): from 36 s (4 k-points, 508 bands, 100 eV screening cutoff) to 5.3 min (4 k-points, 1,032 bands, 165 eV screening cutoff) on 4 vCPUs (Intel Xeon), summing to 13 min.", "G₀W₀@r²SCAN quasiparticle energies with their ground state, 2 runs (7 atoms): 5.4 min (4 k-points, 1,980 bands, 260 eV screening cutoff) and 8.9 min (4×4×4 k-mesh, 508 bands, 100 eV screening cutoff) on 16 vCPUs.", "r²SCAN+rVV10 single point with band energies, 2 runs (7 atoms, 5×5×5 k-mesh): 11 s (bands at 2 k-points) and 13 s (bands at 13 k-points) on 4 vCPUs (Intel Xeon).", "r²SCAN single point, 2 runs (7 atoms): 5 s (54 k-points) and 12 s (6×6×6 k-mesh) on 4 vCPUs (Intel Xeon).", "r²SCAN single point with band energies, 3 runs (7 atoms, 5×5×5 k-mesh): from 7 s (bands at 2 k-points) to 24 s (bands at 103 k-points) on 4 vCPUs (Intel Xeon), summing to 41 s.", "r²SCAN+SOC single point with band energies (7 atoms, 100 k-points, with a search for the band edges over many further k-points): 59 s on 16 vCPUs (AMD EPYC).", "Together these used 5.0 vCPU-hours."]}}